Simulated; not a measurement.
{"step": "Sc(acac)3* → Sc(CH3C(O)CHC(CH2)O)(acac)2* + H*", "covered_by": "H*, 14 in the cell, or 6.9 a nm²", "abbreviations": {"acac": "acetylacetonate, C5H7O2"}, "face": "Al₃Sc(111)", "about": "Part of a network of reactions for the thermal atomic layer deposition of Al3Sc on itself. The slab was cut from the crystal at rev-vdW-DF2's lattice (a = 4.094 Å), and is 7.3 Å thick, with its lowest 50% of atoms held and Al and Sc outermost. In rev-vdW-DF2 it had the lowest surface energy of 9 endings of 5 low-index faces that aren't polar, each in its smallest cell, at chemical potentials midway between those of the film's equilibria with its two neighbouring solids. In rev-vdW-DF2's tests of this slab with Cl, CO and an adatom, a finer k-mesh than the energies' moved an energy of adsorption by up to 0.03 eV (2.3%), a wider cell (where the site was the same) by 0.04 eV (2.8%), and more held layers by 0.11 eV (7.6%), where the percentages are of those energies' mean size.", "method": "Plane-wave PAW DFT in our DFT code. rev-vdW-DF2 made the structures and vibrations, from starts that learned potentials proposed, and r²SCAN+rVV10, optB88-vdW and RPBE are single points on those structures. optB88-vdW is close kin to rev-vdW-DF2, so their agreement shows little. RPBE has no dispersion, so it binds large fragments too weakly, to the slab and to each other. A star marks what is adsorbed. Energies are electronic, with no zero-point energy unless they say so. PET-MAD ran with D3 dispersion. The slab is Al84Sc28, with its lowest 56 atoms held, in a cell of 2.03 nm² by 27.5 Å, with a dipole correction. Its k-mesh is 2×2 shifted for structures and 2×2 shifted for energies, which are extrapolated from a Gaussian smearing of 0.2 eV. Each energy had a search for lower electronic states. rev-vdW-DF2's also tested for a magnet, and the other methods have spin only where it found one. In a bond or a structure the slab's atoms are marked (s) and the layer's (l), and z is from the slab's highest atom under the layer alone. Atoms count as bonded within 1.22 times the sum of their covalent radii plus 0.1 Å, and hollows of different stacking aren't told apart. Wavenumbers are with the slab held still, so by the reduced mass the stretch of a bond to one of its atoms is too low, by up to about half where that atom is much the lighter. The layer is held still too, so the stretch of a heavy atom's bond to one of its light atoms can be several times too low. The layer's copies are spectators, and whatever the equation names is added to them. Every structure has that same count, which stay whole on the slab but are arranged anew, and its energy is taken against the layer alone, as its own search arranged it, which needn't be the lowest way. What is added can squeeze the spectators into the rest of a small cell, which can cost more than on a wide face at this coverage. Only a metal atom that is added, bare or in a complex, may bond to spectators, and not if one of its ligands is their like. Any other bond to one counts as another species, and so as another step. Whether such a layer would form, or last at a process's temperature, isn't tested here. Each reactant and product is at its lowest found, in a cell of its own with the whole layer. But Sc(acac)3* was sought by landing the free molecule, so a lower form may lie behind a barrier. A path may pass through such a form, and the values still count from the given one.", "the_layer_alone_in_rev-vdW-DF2": {"copies_by_their_bonds": {"H to 2 Al and 1 Sc": 14}}, "search": "The learned potential PET-MAD began 18 scans and 40 guesses with the bonds half made, tried tops in 64 further arrangements of the spectators, and refined the lowest. DFT tried 3 of its lowest paths, and a lower one may exist. Moves between sites, of the spectators too, are taken to be faster than the step.", "known_errors": ["Against 15 barriers of small molecules on Ru, Rh, Ir and NiAl, derived from measurements (three are those of functionals that match molecular beams, one of them RPBE), the mean absolute error was 0.41 eV (46% of the mean size) in rev-vdW-DF2, 0.50 (55%) in r²SCAN+rVV10, 0.35 (39%) in optB88-vdW and 0.16 (18%) in RPBE. On average rev-vdW-DF2 put the 7 from the gas 0.56 eV (77%) too low, the 5 splittings on the surface 0.29 eV (31%) too low and the 3 recombinations 0.28 eV (22%) too high. In rev-vdW-DF2, 29 differences between them of over 0.2 eV (0.87 on average) were 58% off, and 86% had the right sign. So rev-vdW-DF2 missed our pass mark (0.2 eV and 25%, with differences under 50% off and 85% right in sign). RPBE met it. Trends between faces are barely tested. No measured case had a halogen, a precursor or a large ligand, or was on Mo or a silicide.", "In all 26 whole reactions that were checked against tabulated enthalpies (of metal halides, carbonyls and RuO₄), all four methods put the way from the gaseous precursor to the film too far uphill, by a mean 1.6 to 1.9 eV a molecule (47% to 57% of the mean size). Their spread doesn't show this error, and how it's shared among the steps is unknown.", "That check is of clean faces. Among spectators only two values were checked, water's binding among O on Ru and CO's barrier to burning among O on Rh (with 0.44 of a layer, against the measured 0.5), and the mean absolute error was 0.18 eV (20% of the mean size) in rev-vdW-DF2, 0.33 (37%) in r²SCAN+rVV10, 0.18 (21%) in optB88-vdW and 0.27 (30%) in RPBE. These are too few for a pass.", "A lower arrangement may exist. A fragment that is no step's reactant has seldom had such a start.", "Of 161 random states and tops on covered faces, a search twice as long from another seed found one lower by over 0.1 eV for 29 (18%), by 1.12 eV at most, and only a higher one for 25. It found one for 1 of the 2 that had none.", "In 14 random cases with no spin in the narrower cells, VASP's r²SCAN+rVV10 gave the saddles' heights over their two ends within 0.008 eV of this program's on average (1.0% of their mean size), and 0.04 eV at worst."], "outcome": "The top is a saddle that was converged on DFT's forces, with a negative curvature along its mode. DFT relaxations from its two sides gave the structures before and after it. Those could stop at 0.05 eV/Å, so either may be a shelf and no true minimum.", "top_above_the_reactants_eV": {"covered": {"rev-vdW-DF2": 0.98, "r²SCAN+rVV10": 1.0, "optB88-vdW": 0.98, "RPBE": 1.49, "range": "0.51 eV, 46% of their mean size (0.02 eV without RPBE)"}, "clean": {"rev-vdW-DF2": 0.7, "r²SCAN+rVV10": 0.69, "optB88-vdW": 0.7, "RPBE": 1.12}}, "top_above_the_free_molecule_eV": {"covered": {"rev-vdW-DF2": -1.24, "r²SCAN+rVV10": -1.31, "optB88-vdW": -1.54, "RPBE": 2.97, "range": "4.51 eV, 256% of their mean size (0.30 eV without RPBE)", "signs": "differ, but only by RPBE's"}, "clean": {"rev-vdW-DF2": -2.22, "r²SCAN+rVV10": -2.42, "optB88-vdW": -2.44, "RPBE": 1.84}}, "rise_of_the_top_from_the_clean_face_eV": {"rev-vdW-DF2": 0.97, "r²SCAN+rVV10": 1.11, "optB88-vdW": 0.89, "RPBE": 1.13, "range": "0.24 eV, 23% of their mean size (0.22 eV without RPBE)", "signs": "agree"}, "rates": {"about": "By transition-state theory, at kT/h over the highest in free energy of the top and the two sides, with no tunnelling, diffusion or count of equivalent paths. Where two fragments meet, a constant is per site, and is to be multiplied by both coverages. The adsorbate's atoms vibrate harmonically on a rigid slab, with imaginary modes and those under 50 cm⁻¹ raised to that, which understates the entropy of what is loosely bound. They leave out the layer's own vibrations and the entropy of its arrangements. The products apart have no energy here, so no rise to them is counted.", "°C": [200, 300, 400], "forward": {"rev-vdW-DF2_zero_point_change_to_the_top_eV": -0.16, "rev-vdW-DF2_prefactor_over_the_top_at_300_°C_per_s": "2.0e+11", "log10_rate_constant_per_s": {"rev-vdW-DF2": [2.5, 4.0, 5.1], "r²SCAN+rVV10": [2.3, 3.9, 5.0], "optB88-vdW": [2.6, 4.1, 5.2], "RPBE": [-2.9, -0.4, 1.4], "range": [5.5, 4.5, 3.8], "range_without_RPBE": [0.3, 0.2, 0.2]}}, "from_the_gas": {"about": "Of an ideal gas that is trapped at every collision, and then either leaves or takes this step, on 15 sites a nm². It assumes a free way to where the path begins, which may be a ready hole in the layer, so the real chance may be orders of magnitude lower.", "collisions_per_site_and_s_at_10_Pa": [4400.0, 4000.0, 3700.0], "log10_chance_per_collision_if_the_way_in_is_free": {"rev-vdW-DF2": [0.0, 0.0, -0.8], "r²SCAN+rVV10": [0.0, 0.0, -0.4], "optB88-vdW": [0.0, 0.0, 0.0], "RPBE": [-41.1, -35.9, -32.2], "range": [41.1, 35.9, 32.2], "range_without_RPBE": [0.0, 0.0, 0.8]}}}, "in_rev-vdW-DF2": {"apart": {"Sc(acac)3*": "Sc to 3 Al; C to 1 Sc (×3); O to 1 Al (×2); C to 1 Al; O to 1 Al and 1 Sc; O to 1 Sc", "H*": "H to 2 Al and 1 Sc"}, "along_the_path": {"before": {"eV_against_the_top_on_the_structures_mesh": -0.93, "parting_C16–H19_Å": 1.11, "bonded": "Sc to 2 Al; C to 1 Sc (×3); O to 1 Al (×2); C to 1 Al and 1 Sc (×2); O to 1 Al and 1 Sc"}, "top": {"eV_against_the_top_on_the_structures_mesh": 0.0, "parting_C16–H19_Å": 1.54, "bonded": "Sc to 3 Al; C to 1 Sc (×6); O to 1 Al (×2); H to 1 Al and 1 Sc; O to 1 Sc; C to 1 Al and 1 Sc; O to 1 Al and 1 Sc"}, "after": {"eV_against_the_top_on_the_structures_mesh": -0.43, "parting_C16–H19_Å": 2.61, "bonded": "Sc to 3 Al; C to 1 Sc (×6); O to 1 Al (×2); H to 1 Al and 1 Sc; O to 1 Sc; C to 1 Al and 1 Sc; O to 1 Al and 1 Sc"}}, "at_the_top": {"bonds_to_the_slab_Å": {"Sc1–Al(s)": [3.26, 3.29, 3.4], "C6–Sc(s)": [2.59], "O7–Al(s)": [1.87], "C8–Sc(s)": [2.42], "C10–Sc(s)": [2.65], "O15–Al(s)": [1.87], "C16–Sc(s)": [2.51], "H19–Al(s)": [1.94], "H19–Sc(s)": [1.99], "C20–Sc(s)": [2.67], "O21–Sc(s)": [2.26], "C36–Sc(s)": [2.44], "C38–Al(s)": [2.2], "C38–Sc(s)": [2.5], "O43–Al(s)": [1.85], "O43–Sc(s)": [2.37]}, "own_bonds_Å": {"C2–C6": 1.52, "Sc1–O7": 2.21, "C6–O7": 1.42, "C6–C8": 1.44, "C8–C10": 1.4, "C10–C11": 1.51, "Sc1–O15": 2.16, "C10–O15": 1.41, "C16–C20": 1.43, "Sc1–O21": 2.18, "C20–O21": 1.34, "C20–C22": 1.42, "C22–C24": 1.39, "C24–C25": 1.5, "Sc1–O29": 2.01, "C24–O29": 1.3, "C30–C34": 1.5, "Sc1–O35": 2.07, "C34–O35": 1.3, "C34–C36": 1.4, "C36–C38": 1.5, "C38–C39": 1.53, "Sc1–O43": 2.18, "C38–O43": 1.5}, "bader_charge_e": -3.83, "bader_charges_e": {"Sc1": 2.04, "C2": 0.02, "C6": 0.18, "O7": -1.33, "C8": -0.15, "C10": 0.31, "C11": 0.03, "O15": -1.33, "C16": -0.18, "C20": 0.58, "O21": -1.21, "C22": -0.04, "C24": 0.7, "C25": 0.02, "O29": -1.18, "C30": 0.02, "C34": 0.72, "O35": -1.19, "C36": -0.23, "C38": -0.2, "C39": 0.02, "O43": -1.34}, "work_function_eV": {"the_layer_alone": 4.2, "with_it": 3.67}, "wavenumbers_cm-1": "994i 54 63 77 91 97 101 118 119 122 126 142 151 155 159 162 176 193 203 213 216 218 229 238 242 247 254 259 265 287 295 302 308 331 342 368 406 409 412 418 440 446 480 487 493 506 527 540 572 583 617 639 641 650 702 715 724 770 803 825 840 855 891 904 932 943 954 983 988 991 999 1008 1012 1013 1018 1025 1043 1052 1054 1104 1150 1167 1176 1217 1273 1283 1313 1337 1341 1344 1348 1351 1355 1384 1403 1404 1410 1412 1413 1414 1415 1419 1432 1433 1441 1467 1481 1488 1528 2905 2913 2934 2938 2943 2956 2980 2983 2991 2995 2999 3010 3019 3034 3037 3045 3060 3074 3087 3100", "to_the_nearest_spectators_Å": ["H4–H(l) 2.02", "H42–H(l) 2.11", "H14–H(l) 2.13"], "structure_Å": "Sc1 0.00 0.00 2.73; C2 0.30 4.05 2.98; H3 0.93 4.96 2.97; H4 -0.72 4.34 2.72; H5 0.29 3.66 4.01; C6 0.85 3.00 2.03; O7 -0.09 1.97 1.73; C8 2.16 2.54 2.39; H9 2.79 3.26 2.90; C10 2.73 1.28 2.17; C11 3.92 0.86 2.99; H12 4.60 1.71 3.17; H13 3.56 0.48 3.96; H14 4.49 0.05 2.51; O15 1.92 0.21 1.75; C16 -4.34 0.97 2.81; H17 -5.05 1.54 3.41; H18 -4.71 -0.01 2.49; H19 -4.71 1.73 1.52; C20 -2.98 0.96 3.24; O21 -2.16 0.21 2.49; C22 -2.54 1.72 4.35; H23 -3.30 2.32 4.86; C24 -1.29 1.64 4.95; C25 -1.01 2.35 6.25; H26 -1.83 3.00 6.55; H27 -0.83 1.60 7.04; H28 -0.08 2.94 6.16; O29 -0.30 0.93 4.48; C30 2.62 -3.22 4.02; H31 2.88 -4.24 3.72; H32 2.53 -3.16 5.12; H33 3.45 -2.55 3.73; C34 1.35 -2.73 3.38; O35 0.97 -1.53 3.72; C36 0.65 -3.55 2.50; H37 0.87 -4.62 2.51; C38 -0.64 -3.08 1.89; C39 -1.76 -3.02 2.93; H40 -2.06 -4.05 3.19; H41 -1.39 -2.53 3.85; H42 -2.65 -2.48 2.58; O43 -0.32 -1.69 1.39; Al(s) 1.91 -0.15 -0.08; Al(s) -1.04 -1.04 -0.18; Al(s) -0.38 1.66 -0.09; Sc(s) 2.45 2.79 0.00; Sc(s) -3.20 0.84 0.58; Al(s) -5.34 2.60 -0.09; Sc(s) 1.18 -3.05 0.17; Al(s) -1.49 -4.12 0.14; H(l) -1.37 4.82 0.86; H(l) -3.25 -3.52 0.85; H(l) 5.07 -1.43 1.09"}}, "notes": ["In RPBE the reactant lies above the free molecule at this structure, so barriers and rates from that state mean little there."], "doubts": ["The barrier to getting through the layer from the gas has no estimate here, and may be what limits this step."], "run_times": ["a search for a fragment's layers with the learned potential PET-MAD (160 atoms): 3,886 s on 16 vCPUs (AMD EPYC).", "anneals by molecular dynamics, and relaxations with a learned potential, and not DFT (126 atoms): 134 s on one shared H100.", "relaxations with a learned potential, and not DFT (126 atoms): 1 s on one shared H100.", "rev-vdW-DF2 relaxation of a slab in our DFT code, 5 runs (126 atoms): 63 to 489 s each on 16 vCPUs (AMD EPYC, Intel Xeon).", "rev-vdW-DF2 single point on a slab in our DFT code, with a search for lower electronic states, 4 runs (126 to 169 atoms): 46 to 339 s each on 16 vCPUs (AMD EPYC, Intel Xeon).", "a search for a fragment's poses with the learned potential PET-MAD (155 atoms): 2,924 s on 16 vCPUs (AMD EPYC).", "a search for a step's saddles with the learned potential PET-MAD, 2 runs (155 to 169 atoms): 1,093 to 2,723 s each on 16 vCPUs (AMD EPYC, Intel Xeon).", "a search for a fragment's poses among spectators with the learned potential PET-MAD (169 atoms): 2,094 s on 16 vCPUs (AMD EPYC).", "rev-vdW-DF2 search for a saddle and its ends in our DFT code, with the learned potential PET-MAD choosing the steps (169 atoms): 3,439 s on 16 vCPUs (Intel Xeon).", "r²SCAN+rVV10 single point on a slab in our DFT code, with a search for lower electronic states, 2 runs (126 to 169 atoms): 130 to 152 s each on 16 vCPUs (AMD EPYC).", "optB88-vdW single point on a slab in our DFT code, with a search for lower electronic states, 2 runs (126 to 169 atoms): 50 to 51 s each on 16 vCPUs (AMD EPYC, Intel Xeon).", "RPBE single point on a slab in our DFT code, with a search for lower electronic states, 2 runs (126 to 169 atoms): 40 to 53 s each on 16 vCPUs (AMD EPYC, Intel Xeon).", "rev-vdW-DF2 force constants of an adsorbate by finite differences in our DFT code, 8 runs (169 atoms): 685 to 2,267 s each on 16 vCPUs (AMD EPYC, Intel Xeon)."]}